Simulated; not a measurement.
{"material": "Hf0.5Zr0.5O2 with Si on 3.12% of the cation sites and uncompensated vacancies on 1.56% of the O sites, stress-free", "series": ["Hf0.5Zr0.5O2 with 1 Si on cation sites and n uncompensated anion vacancies, in a cell of 32 formula units, stress-free: the number n changes", "Fluorite oxides with 1 Si on cation sites and 1 uncompensated anion vacancy, in a cell of 32 formula units, stress-free: the host changes", "Hf0.5Zr0.5O2 with n Si on cation sites and 1 uncompensated anion vacancy, in a cell of 32 formula units, stress-free: the number n changes"], "method": "Plane-wave PAW DFT in our DFT code, with static nuclei, in a neutral periodic cell of 32 formula units, Zr16Hf15SiO63. Structures were searched with the learned potential PET-MAD, which also proposed the steps, and relaxed on r²SCAN+rVV10's forces at the k-point (¼, ¼, ¼). Values in r²SCAN, PBEsol and LDA are each relaxed again in that functional, on its own lattice, and HSE06's are single points on the r²SCAN+rVV10 structures. Energies, gaps and charges are taken on four k-points that include Γ, after a search for lower electronic states, which also tries spin in the main method, and in the others if the gap is narrow. A gap is between the last filled and the first empty level there, a defect's included. The smooth cutoff is centred at 570 eV, or 510 eV in HSE06. The cell's edges are free and its angles held, but for the monoclinic phase's own. The polar phase's long axis is a, its polar and spacer layers alternate along b, and its polar axis is c. Space groups are those of the pure oxides. Each phase was tested for a plateau by relaxing its atoms further, towards 0.001 eV/Å, and then its cell if they moved, and any fall of over 0.5 meV per formula unit was kept. The cations are in one fixed quasi-random arrangement. Coordinations are Hoppe's effective ones, with their weighted bond lengths. Uncompensated vacancies were put in one at a time, and r²SCAN+rVV10 tried each on every distinct site of each stress-free phase. The search for the tetragonal phase leans against forms in which Hf and Zr lose their eighth bond, and of two searches for a sevenfold phase, one that keeps it whole is preferred to one that half collapses. Two cells' levels are lined up by the mean electrostatic potential at their O atoms. There is no vibrational, surface or interface energy.", "known_errors": ["The checks against measurements give mean differences, for r²SCAN+rVV10 unless another method is named. Our marks were set beforehand. A value's is in brackets, and changes between compositions or stresses have to be within 50% of their size, with 80% going the right way.", "The polar phase's lattice constants, against measured ones of HfO2 with Ce, Y or Zr and of ZrO2: 0.6% off on 16 values (mark 1%). This met our marks.", "The HSE06 gap, against a film of Hf0.5Zr0.5O2: 6% too high on 1 value (mark 10%). This met our marks.", "The tetragonal phase's energy over the monoclinic's at 0 K, against the heats of that change in hot HfO2 and ZrO2: 28% too high on 2 values (mark 30%); the change is 98% off. This missed our marks.", "Whether the dopants with which one lab found a high remanent polarisation (Y, La, Sr, Ba, Nd, Sm and Er) favour polar over monoclinic HfO2, at 6.25%, more than those with a low one (Al, Ga, In, Mg, Co and Ni): 42 of 42 pairs go the right way. This met our marks. The order within either group wasn't tested.", "Which way HfO2's phases move with more Y, Sr, Ba, Mg or Ce, against experiment: 5 of 6 go the right way. This met our marks. The wrong one is Mg's.", "Other dopants weren't checked, nor the effects of vacancies or strain.", "VASP's r²SCAN+rVV10 differs by 6% on 23 energies (of 36 meV per formula unit on average).", "In undoped crystals, on 33 energies (of 47 meV per formula unit on average), the differences from the RPA are 6% for r²SCAN+rVV10, 33% for r²SCAN, 13% for PBEsol, 35% for LDA and 50% for HSE06.", "A doped cell's stress-free phases are searched twice, the second time harder. So a lower form may remain.", "Another quasi-random arrangement of the dopants changed 84 energies between phases by 24% on average, and 28 meV per formula unit at most."], "energy_over_the_polar_phase_meV_per_formula_unit": {"monoclinic (P2₁/c)": {"r²SCAN+rVV10": -24.9, "r²SCAN": -39.7, "PBEsol": -39.5, "LDA": -30.3, "HSE06": -49.4, "methods_agree_on_the_sign": "yes"}, "antipolar orthorhombic (Pbca)": {"r²SCAN+rVV10": 4.2, "r²SCAN": 11.0, "PBEsol": 8.0, "LDA": 2.6, "HSE06": 14.8, "methods_agree_on_the_sign": "yes"}, "tetragonal (P4₂/nmc)": {"r²SCAN+rVV10": 9.1, "r²SCAN": 13.5, "PBEsol": 15.2, "LDA": 0.7, "HSE06": 13.0, "methods_agree_on_the_sign": "too close to tell"}}, "lowest_of_these": {"r²SCAN+rVV10": "monoclinic", "r²SCAN": "monoclinic", "PBEsol": "monoclinic", "LDA": "monoclinic", "HSE06": "monoclinic"}, "changes": {"from": "Hf0.5Zr0.5O2 with Si on 3.12% of the cation sites, stress-free", "the monoclinic (P2₁/c) phase's energy over the polar phase's, in meV per formula unit": {"r²SCAN+rVV10": 8.8, "r²SCAN": 12.5, "PBEsol": 14.0, "LDA": 10.5, "HSE06": 16.6, "methods_agree_on_the_sign": "yes"}, "the antipolar orthorhombic (Pbca) phase's energy over the polar phase's, in meV per formula unit": {"r²SCAN+rVV10": 4.8, "r²SCAN": 7.9, "PBEsol": 8.2, "LDA": 4.6, "HSE06": 10.4, "methods_agree_on_the_sign": "yes"}, "the tetragonal (P4₂/nmc) phase's energy over the polar phase's, in meV per formula unit": {"r²SCAN+rVV10": 3.6, "PBEsol": 7.5, "LDA": 5.0, "HSE06": 8.2, "methods_agree_on_the_sign": "yes", "note": "The other case's record lists a doubt on this."}, "the polar phase's gap, in eV": {"r²SCAN+rVV10": -2.18, "r²SCAN": -2.18, "PBEsol": -1.99, "LDA": -2.08, "HSE06": -2.63, "methods_agree_on_the_sign": "yes"}, "the polar phase's last filled and first empty levels, in eV": {"HSE06": [2.45, -0.18]}}, "phases": {"polar orthorhombic (Pca2₁)": {"search": "The last vacancy had 64 distinct sites, and r²SCAN+rVV10 refined 6.", "r²SCAN+rVV10": {"a_b_c_A": [5.257, 5.029, 5.07], "volume_per_cation_site_A3": 33.51, "by_element": {"Si": {"coordination": 2.9, "bond_A": 1.777, "bader_charge_e": 1.86}, "Hf": {"coordination": 6.7, "bond_A": 2.127, "bader_charge_e": 2.73}, "Zr": {"coordination": 6.7, "bond_A": 2.144, "bader_charge_e": 2.69}, "O": {"coordination": 3.3, "bond_A": 2.124, "bader_charge_e": -1.36}}, "mean_anion_shifts_from_fluorite_A": {"tetragonal_along_a": 0.345, "polar_along_c": 0.267, "antipolar_along_c": 0.289}, "rms_shift_from_the_pure_phase_A": 0.11}, "r²SCAN": {"a_b_c_A": [5.274, 5.042, 5.084]}, "PBEsol": {"a_b_c_A": [5.247, 5.024, 5.062]}, "LDA": {"a_b_c_A": [5.2, 4.986, 5.019]}, "gap_eV": {"r²SCAN+rVV10": 2.27, "r²SCAN": 2.26, "PBEsol": 1.9, "LDA": 1.83, "HSE06": 2.96}, "lowest_sites_found": [{"what": "anion vacancy", "bonded_sites": ["Hf", "Si", "Zr"], "nearest_dopant_A": 2.0}]}, "monoclinic (P2₁/c)": {"search": "The last vacancy had 64 distinct sites, and r²SCAN+rVV10 refined 6.", "r²SCAN+rVV10": {"a_b_c_A": [5.284, 5.09, 5.184], "angles_deg": [90.0, 90.0, 99.1], "volume_per_cation_site_A3": 34.42, "by_element": {"Si": {"coordination": 4.9, "bond_A": 1.778, "bader_charge_e": 3.29}, "Hf": {"coordination": 6.7, "bond_A": 2.124, "bader_charge_e": 2.72}, "Zr": {"coordination": 6.4, "bond_A": 2.135, "bader_charge_e": 2.61}, "O": {"coordination": 3.3, "bond_A": 2.109, "bader_charge_e": -1.36}}}, "r²SCAN": {"a_b_c_A": [5.323, 5.115, 5.177], "angles_deg": [90.0, 90.0, 99.3]}, "PBEsol": {"a_b_c_A": [5.285, 5.09, 5.173], "angles_deg": [90.0, 90.0, 99.5]}, "LDA": {"a_b_c_A": [5.221, 5.04, 5.142], "angles_deg": [90.0, 90.0, 99.3]}, "gap_eV": {"r²SCAN+rVV10": 1.09, "r²SCAN": 1.13, "PBEsol": 0.69, "LDA": 0.58, "HSE06": 1.71}, "last_filled_and_first_empty_levels'_shifts_from_the_polar_phase_eV": {"HSE06": [1.16, -0.09]}, "lowest_sites_found": [{"what": "anion vacancy", "bonded_sites": ["Si", "Zr", "Zr", "Zr"], "nearest_dopant_A": 2.2}]}, "antipolar orthorhombic (Pbca)": {"search": "The last vacancy had 64 distinct sites, and r²SCAN+rVV10 refined 6.", "r²SCAN+rVV10": {"a_b_c_A": [5.226, 4.999, 5.05], "volume_per_cation_site_A3": 32.98, "by_element": {"Si": {"coordination": 4.7, "bond_A": 1.769, "bader_charge_e": 3.25}, "Hf": {"coordination": 6.7, "bond_A": 2.134, "bader_charge_e": 2.7}, "Zr": {"coordination": 6.7, "bond_A": 2.145, "bader_charge_e": 2.65}, "O": {"coordination": 3.3, "bond_A": 2.115, "bader_charge_e": -1.37}}}, "r²SCAN": {"a_b_c_A": [5.234, 5.013, 5.066]}, "PBEsol": {"a_b_c_A": [5.22, 4.993, 5.042]}, "LDA": {"a_b_c_A": [5.181, 4.954, 4.998]}, "gap_eV": {"r²SCAN+rVV10": 1.23, "r²SCAN": 1.23, "PBEsol": 0.89, "LDA": 0.84, "HSE06": 1.84}, "last_filled_and_first_empty_levels'_shifts_from_the_polar_phase_eV": {"HSE06": [1.15, 0.04]}, "lowest_sites_found": [{"what": "anion vacancy", "bonded_sites": ["Hf", "Si", "Zr", "Zr"], "nearest_dopant_A": 2.2}]}, "tetragonal (P4₂/nmc)": {"search": "The last vacancy had 64 distinct sites, and r²SCAN+rVV10 refined 6.", "r²SCAN+rVV10": {"a_b_c_A": [5.173, 5.058, 5.054], "volume_per_cation_site_A3": 33.06, "by_element": {"Si": {"coordination": 4.0, "bond_A": 1.674, "bader_charge_e": 3.3}, "Hf": {"coordination": 6.5, "bond_A": 2.131, "bader_charge_e": 2.74}, "Zr": {"coordination": 6.5, "bond_A": 2.152, "bader_charge_e": 2.62}, "O": {"coordination": 3.2, "bond_A": 2.111, "bader_charge_e": -1.37}}, "rms_shift_from_the_pure_phase_A": 0.16, "share_of_Hf_and_Zr_with_eight_bonds_of_those_that_vacancies_allow": 1.0}, "r²SCAN": {"a_b_c_A": [5.207, 5.069, 5.066]}, "PBEsol": {"a_b_c_A": [5.152, 5.051, 5.048]}, "LDA": {"a_b_c_A": [5.075, 5.016, 5.012]}, "gap_eV": {"r²SCAN+rVV10": 1.55, "r²SCAN": 1.55, "PBEsol": 1.23, "LDA": 1.19, "HSE06": 2.21}, "last_filled_and_first_empty_levels'_shifts_from_the_polar_phase_eV": {"HSE06": [0.75, -0.01]}, "lowest_sites_found": [{"what": "anion vacancy", "bonded_sites": ["Zr", "Zr", "Zr", "Zr"], "nearest_dopant_A": 4.1}]}, "non-polar orthorhombic (Pbcn)": {"search": "The last vacancy had 64 distinct sites, and r²SCAN+rVV10 refined 6.", "not_found": "In r²SCAN+rVV10 it relaxed to a structure nearer to the polar phase. It ended 0.18 Å rms from the pure polar phase, with 2 atoms over 0.7 Å from its sites, and 19% of the way to the tetragonal phase. That end lies at +4.4 meV per formula unit from the polar phase."}}, "r²SCAN+rVV10_structure_of_the_polar_phase": {"cell_A": [[10.513, 0.0, 0.0], [0.0, 10.059, 0.0], [0.0, 0.0, 10.139]], "fractional_positions": {"Si": "0.0427 0.9732 0.0283", "Hf": "0.0167 0.0130 0.4949; 0.9813 0.2410 0.7507; 0.0139 0.5043 0.5011; 0.9811 0.7357 0.2555; 0.2667 0.2427 0.4962; 0.2663 0.7436 0.5006; 0.4823 0.2423 0.2480; 0.4835 0.2433 0.7485; 0.5138 0.5082 0.9982; 0.5160 0.5093 0.5019; 0.4828 0.7410 0.2523; 0.7356 0.0152 0.7487; 0.7643 0.2405 0.9977; 0.7677 0.2425 0.4972; 0.7555 0.7446 0.0110", "Zr": "0.9798 0.2360 0.2398; 0.0151 0.5138 0.9991; 0.9886 0.7440 0.7398; 0.2376 0.0087 0.2489; 0.2301 0.0177 0.7483; 0.2605 0.2411 0.9943; 0.2328 0.5069 0.2504; 0.2342 0.5085 0.7488; 0.2677 0.7396 0.0012; 0.5144 0.0113 0.9981; 0.5173 0.0114 0.4993; 0.4839 0.7446 0.7494; 0.7345 0.0130 0.2443; 0.7321 0.5062 0.2520; 0.7364 0.5112 0.7536; 0.7648 0.7456 0.5018", "O": "0.1221 0.1207 0.1061; 0.1185 0.1459 0.3645; 0.1315 0.1468 0.6142; 0.1282 0.1656 0.8595; 0.0664 0.4054 0.1738; 0.1815 0.4105 0.4320; 0.0652 0.4133 0.6809; 0.1853 0.4204 0.9334; 0.1318 0.6458 0.1281; 0.1139 0.6424 0.3775; 0.1338 0.6470 0.6239; 0.1149 0.6558 0.8758; 0.0674 0.9032 0.1825; 0.1839 0.9115 0.4305; 0.0659 0.9161 0.6792; 0.1809 0.9185 0.9474; 0.3806 0.1056 0.1234; 0.3681 0.1070 0.3738; 0.3820 0.1092 0.6238; 0.3676 0.1054 0.8736; 0.3103 0.3342 0.1833; 0.4330 0.3426 0.4288; 0.3164 0.3422 0.6763; 0.4306 0.3414 0.9276; 0.3828 0.6047 0.1250; 0.3648 0.6074 0.3756; 0.3838 0.6087 0.6238; 0.3669 0.6062 0.8746; 0.3172 0.8376 0.1843; 0.4338 0.8413 0.4317; 0.3134 0.8422 0.6830; 0.4329 0.8407 0.9318; 0.6269 0.1492 0.1224; 0.6177 0.1481 0.3724; 0.6335 0.1502 0.6240; 0.6116 0.1462 0.8737; 0.5615 0.4118 0.1796; 0.6807 0.4106 0.4307; 0.5658 0.4141 0.6830; 0.6822 0.4144 0.9314; 0.6299 0.6449 0.1276; 0.6137 0.6464 0.3779; 0.6353 0.6457 0.6280; 0.6137 0.6482 0.8795; 0.5672 0.9082 0.1785; 0.6847 0.9140 0.4326; 0.5662 0.9144 0.6822; 0.6925 0.9144 0.9317; 0.8731 0.1077 0.1221; 0.8688 0.1041 0.3728; 0.8835 0.1073 0.6192; 0.8526 0.1286 0.8605; 0.8144 0.3428 0.1770; 0.9318 0.3407 0.4235; 0.8168 0.3481 0.6702; 0.9276 0.3545 0.9219; 0.8811 0.6064 0.1270; 0.8643 0.6056 0.3778; 0.8858 0.6079 0.6263; 0.8665 0.6373 0.8792; 0.8159 0.8376 0.1856; 0.9358 0.8394 0.4335; 0.8192 0.8447 0.6847"}}, "run_times": ["one phase's search with PET-MAD, and its r²SCAN+rVV10 relaxations in our DFT code, 5 runs (96 atoms): 206 to 605 s each on 4 vCPUs (AMD EPYC).", "one phase's search with PET-MAD, and its r²SCAN+rVV10 relaxations in our DFT code, 5 runs (96 atoms): 217 to 406 s each on 8 vCPUs (AMD EPYC).", "r²SCAN+rVV10 single points in our DFT code with a vacancy on each distinct site, and relaxations with steps from PET-MAD, 5 runs (95 atoms): 2,767 to 6,644 s each on 8 vCPUs (AMD EPYC, Intel Xeon).", "tighter r²SCAN+rVV10 relaxations of the phases in our DFT code, 4 runs (95 atoms): 116 to 135 s each on 8 vCPUs (AMD EPYC, Intel Xeon).", "r²SCAN+rVV10 single points in our DFT code, with a search for lower electronic states and Bader charges (95 atoms): 4,558 s on 8 vCPUs (Intel Xeon).", "the phases, bands and saddle relaxed again in r²SCAN, in our DFT code, with steps from PET-MAD (95 atoms): 9,833 s on 8 vCPUs (Intel Xeon).", "tighter r²SCAN relaxations of the phases in our DFT code (95 atoms): 426 s on 8 vCPUs (Intel Xeon).", "r²SCAN single points in our DFT code, with a search for lower electronic states (95 atoms): 678 s on 8 vCPUs (Intel Xeon).", "the phases, bands and saddle relaxed again in PBEsol, in our DFT code, with steps from PET-MAD (95 atoms): 20,672 s on 8 vCPUs (Intel Xeon).", "tighter PBEsol relaxations of the phases in our DFT code (95 atoms): 161 s on 8 vCPUs (Intel Xeon).", "PBEsol single points in our DFT code, with a search for lower electronic states (95 atoms): 439 s on 8 vCPUs (Intel Xeon).", "the phases, bands and saddle relaxed again in LDA, in our DFT code, with steps from PET-MAD (95 atoms): 10,091 s on 8 vCPUs (Intel Xeon).", "tighter LDA relaxations of the phases in our DFT code (95 atoms): 165 s on 8 vCPUs (Intel Xeon).", "LDA single points in our DFT code, with a search for lower electronic states (95 atoms): 325 s on 8 vCPUs (AMD EPYC).", "HSE06 single points in our DFT code, with a search for lower electronic states (95 atoms): 4,439 s on 16 vCPUs (AMD EPYC).", "r²SCAN+rVV10 single points in our DFT code, with a search for lower electronic states (95 atoms): 429 s on 8 vCPUs (Intel Xeon).", "HSE06 single points in our DFT code, with a search for lower electronic states (95 atoms): 89 s on one H100."]}